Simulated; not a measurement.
{"formula": "Mg15Cr", "space_group": "P-6m2", "property": "relaxed structure and formation energy", "method": {"name": "r²SCAN", "program": "dft", "known_error": "On magnetic metals in our tests, it missed measured formation enthalpies by 0.08 eV per atom and volumes by 2% on average. Its competing phases and elements may have used any of our builds. Put on one zero, their energies agreed within 0.13 meV per atom in nine of ten, but about one magnetic run in fifty ended in another state."}, "notes": ["A learned potential took the relaxation's first steps, and DFT finished it. No distortion of lower symmetry was looked for, except any that an order of spins or orbitals brings, so the crystal may be unstable against one.", "The hull is built from a list of measured and predicted phases of these elements, in the same method. Most of those were relaxed by a learned potential and then loosely by DFT, which in a few left the potential's cell as it was.", "In our tests the cohesive energies of 22 transition metals missed by 0.4 eV per atom on average, and a compound carries its elements' errors in proportion.", "The states at the Fermi level are averaged over about 0.1 eV.", "A label such as Mg1 counts that element's sites, in the structure's order.", "Our list of phases has no other structure of this formula, so none was compared.", "The relaxed crystal is itself among the listed phases, one from the Materials Project.", "r²SCAN puts the magnetic metals Cr, Fe and Co too low in energy beside many of their compounds, so one that has been made can seem unstable, most of all where that element is among its competing phases. In our tests, the formation energies of CoSb, Co₂P, Zr₂Co, HfCo₂, FeGe, FeSi and Cr₃Si lay about 0.1 to 0.2 eV per atom above measured ones, but those of Pt's alloys with Cr or Fe (CrPt₃, FePt, FePt₃ and Fe₃Pt) lay about as far below.", "r²SCAN can give a metal moments that are too large, or that the real one lacks, and can choose the wrong order."], "caution": "Some of these results are doubtful; see the notes after them.", "structure": {"cell": {"a": 6.317, "c": 10.209}, "sites": [["Mg", "1a", 0, 0, 0], ["Mg", "2h", "1/3", "2/3", 0.2482], ["Mg", "3j", 0.5007, 0.4993, 0], ["Mg", "3k", 0.4993, 0.5007, 0.5], ["Mg", "6n", 0.8353, 0.1647, 0.2546], ["Cr", "1b", 0, 0, 0.5]], "relaxed_in": "r²SCAN", "before_relaxation": {"source": "a calculated one from the Alexandria database", "space_group": "P-6m2", "cell": {"a": 6.306, "c": 10.369}, "sites": [["Mg", "1a", 0, 0, 0], ["Mg", "2h", "1/3", "2/3", 0.2488], ["Mg", "3j", 0.5009, 0.4991, 0], ["Mg", "3k", 0.4992, 0.5008, 0.5], ["Mg", "6n", 0.8358, 0.1642, 0.2568], ["Cr", "1b", 0, 0, 0.5]]}}, "values": {"formation_energy_eV_per_atom": 0.034, "energy_above_hull_meV_per_atom": 34, "cohesive_energy_eV_per_atom": 1.79, "band_gap_eV": 0.0, "states_at_fermi_level_per_eV_per_atom": 0.34, "unenhanced_sommerfeld_coefficient_mJ_per_K2_per_mol_of_atoms": 0.81, "density_g_per_cm3": 1.96, "volume_Å3_per_atom": 22.05, "magnetic_order": "antiferromagnetic", "kind_of_order_is_decided_in_this_method": true, "net_moment_μB_per_formula_unit": 0.0, "dimensions_of_bonding": 3, "is_polar": false, "nearest_neighbours_Å": {"Mg–Cr": 3.09, "Mg–Mg": 3.11}, "neighbours": {"Mg1": "12 Mg at 3.16 Å [anticuboctahedron]", "Mg2": "12 Mg (3 at 3.13, 3 at 3.15 and 6 at 3.16 Å) [anticuboctahedron]", "Mg3": "12 Mg at 3.13 to 3.18 Å [anticuboctahedron]", "Mg4": "10 Mg (4 at 3.11, 4 at 3.15 and 2 at 3.17 Å) and 2 Cr at 3.16 Å [anticuboctahedron]", "Mg5": "1 Cr at 3.09 Å and 11 Mg at 3.11 to 3.20 Å [anticuboctahedron]", "Cr": "12 Mg (6 at 3.09 and 6 at 3.16 Å) [anticuboctahedron]"}, "lowest_mixture_of_other_formulas": [{"formula": "Mg", "share_of_atoms": 0.938}, {"formula": "Cr", "share_of_atoms": 0.062}], "energy_above_that_mixture_meV_per_atom": 34}, "notes_on_the_results": {"notes": ["The formation energy is relative to hcp Mg and antiferromagnetic bcc Cr.", "A non-collinear magnetic order, of which none was calculated, is likely to be lower.", "In its magnetic order, a distortion strains the crystal by up to 0.2%, which is averaged out in the structure that is given."]}, "run_times": {"relaxation_and_ground_state": ["The learned potential PET-OMat, first guess at the structure, which DFT may not use (16 atoms): 8 s on 4 vCPUs (Intel Xeon).", "r²SCAN single point, 2 runs (16 atoms, spin-polarised): 15 s (48 k-points) and 22 s (144 k-points, light settings) on 4 vCPUs (AMD EPYC).", "r²SCAN single point, 6 runs (spin-polarised): from 19 s (32 atoms, 72 k-points, light settings) to 91 s (32 atoms, 324 k-points) on 16 vCPUs, summing to 3.5 min.", "r²SCAN relaxation, 4 runs (spin-polarised): from 18 s (16 atoms, 144 k-points, 4 steps) to 2.4 min (32 atoms, 324 k-points, 4 steps) on 16 vCPUs (AMD EPYC), summing to 4.0 min.", "r²SCAN single point with band energies (32 atoms, 324 k-points, bands at 73 k-points, spin-polarised): 5.2 min on 16 vCPUs (Intel Xeon).", "Together these used 3.4 vCPU-hours."]}}